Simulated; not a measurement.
{"formula": "SrAg2SnSe2S2", "space_group": "C2", "property": "orbital make-up of the electronic states", "method": {"name": "r²SCAN+rVV10, with Löwdin's projections of the states", "program": "our DFT code", "known_error": "In our tests on 61 crystals, our DFT code and VASP agreed within 0.05 eV on a centre and 1 point on a share nine times in ten, but another choice of orbitals often changes a share by 10 to 60% of itself, and typically moves a centre by 0.1 eV, or by 0.3 for an early metal's d and 0.7 for a metal's p."}, "notes": ["Our DFT code projects the states on free atoms' orbitals, made orthogonal by Löwdin's method, and our own script averages over energy, so counts and shares are approximate.", "A shell's centre is the mean energy of the middle 80% of its filled states, over all its element's atoms, and its marks are the means around their 10% and 90% points. Its count includes its share of the bonds, so a formally empty shell has one too.", "The shares of the highest filled and the lowest empty state are means over any states that are degenerate with them. Those within 0.3 eV can differ, since a flatter band nearby can outweigh that state.", "The empty d shell of Sr is projected on for the shares, and not for the counts.", "The d shell of Sr is wide enough to take in part of the neighbours' states, so its weight in the filled states can be too high.", "These states are calculated without spin–orbit coupling, which would split Se 4p and Sn 5p.", "The remaining notes are on the crystal's structure and ground state.", "r²SCAN+rVV10 puts Cu's and Ag's filled d levels too high, so such a compound's gap is typically 0.6 to 1.1 eV too narrow, and can close."], "caution": "Some of these results are doubtful; see the notes after them.", "structure": {"cell": {"a": 10.641, "b": 7.027, "c": 7.218, "beta": 132.26}, "sites": [["Ag", "4c", 0.1878, 0, 0.6705], ["Sr", "2a", 0, -0.0101, 0], ["Sn", "2b", 0, 0.5036, 0.5], ["Se", "4c", 0.1782, 0.2902, 0.8809], ["S", "4c", 0.1791, 0.6978, 0.485]], "relaxed_in": "r²SCAN+rVV10", "starting_structure": "a calculated one from the Open Quantum Materials Database"}, "values": {"filled_shells": {"Ag 4d": {"electrons_per_atom": 9.8, "centre_eV": -4.46, "lower_mark_eV": -5.6, "upper_mark_eV": -2.8}, "Sn 5s": {"electrons_per_atom": 1.2, "centre_eV": -9.7, "lower_mark_eV": -14.7, "upper_mark_eV": -6.7}, "Sn 5p": {"electrons_per_atom": 2.0, "centre_eV": null, "lower_mark_eV": null, "upper_mark_eV": -3.2}, "Se 4p": {"electrons_per_atom": 4.8, "centre_eV": -3.64, "lower_mark_eV": -6.1, "upper_mark_eV": -1.8}, "S 3p": {"electrons_per_atom": 4.9, "centre_eV": -3.95, "lower_mark_eV": -6.4, "upper_mark_eV": -2.0}}, "shares_within_0.3_eV_of_the_valence_band_top_percent": {"Se 4p": 38, "S 3p": 29, "Ag 4d": 27, "Sn 5p": 1, "the rest": 5}, "shares_within_0.3_eV_of_the_conduction_band_bottom_percent": {"Se 4p": 17, "Sn 5s": 15, "S 3p": 14, "Ag 4d": 5, "Sr 4d": 2, "the rest": 47}, "shares_of_the_highest_filled_state_percent": {"Se 4p": 40, "S 3p": 30, "Ag 4d": 27, "the rest": 3}, "shares_of_the_lowest_empty_state_percent": {"Se 4p": 14, "Sn 5s": 13, "S 3p": 11, "Ag 4d": 6, "Sr 4d": 2, "the rest": 54}}, "ground_state": {"method": "r²SCAN+rVV10", "program": "our DFT code", "energy_above_hull_meV_per_atom": 25, "magnetic_order": "none"}, "notes_on_the_results": {"notes": ["Part of Sn 5p lies far down, among the s bands, which pull its lower mark down to −13.9 eV, and can pull its centre too, which comes out at −7.03 eV, so neither is given as a value.", "Energies are from the valence-band top, and states are counted down to −12 eV, or −17 for Sn 5s, Sn 5p, Se 4p and S 3p. A shell may have gaps between its marks, so its centre is a mean and needn't be a level. Weight in a distant band can pull a mark far out, and the centre too.", "The rest of the states lies in shells that aren't named, such as most elements' outer s, or in no orbital, as between the atoms. At the conduction-band bottom it is so large that the named shells are a poor description. Most metals' empty p shells aren't projected on, so their neighbours' counts and shares take in part of that weight."]}, "run_times": {"this_property": ["Our DFT code, r²SCAN+rVV10 single point with density of states, 2 runs (8 atoms, 6×6×6 k-mesh, 11×11×11 k-mesh for the density of states): 48 to 56 s each on 16 vCPUs (AMD EPYC).", "Of these, the runs added for the analysis of the shells (methods run: r²SCAN+rVV10) used 13 vCPU-minutes.", "Of these, the runs added for the analysis of the band edges (methods run: r²SCAN+rVV10) used 15 vCPU-minutes.", "A calculation may also rest on runs that weren't added for it."]}}